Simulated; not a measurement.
{"formula": "Tl3YNp2Se6", "space_group": "C2/m", "property": "magnetic ground state among collinear orders", "method": {"name": "r²SCAN+rVV10", "program": "dft", "known_error": "On compounds of Ce, Yb and the actinides in our tests, it told rightly whether a magnet has a net moment or is an antiferromagnet in 29 of 41, and gave moments to 30 of 43 that have no magnetic order."}, "notes": ["The moments are spins alone, and a site's is that within a sphere whose radius is about 0.4 of its atom's shortest bond.", "The values with spin–orbit coupling rest on a further run, with no atom moved and the spins started along c. All the others leave it out. A small change in an actinide's spin doesn't show that the coupling matters little.", "A partly filled 5f shell has several states in r²SCAN, and a calculation can end in one that is up to 0.1 eV per atom above the lowest, with another gap and another ranking of the magnetic orders.", "The moments on neptunium are the spins alone, without the orbital moment, which opposes the spin and is usually as large or larger. The real moments on neptunium, and their order, may be quite different, or they may vanish.", "r²SCAN puts the filled 5f levels of neptunium too high and the empty ones too low, so the real gap may be much wider than r²SCAN's.", "With spin–orbit coupling a gap in r²SCAN+rVV10 is usually too narrow, so it needn't be nearer the real one than the gap without."], "caution": "Some of these results are doubtful; see the notes after them.", "structure": {"cell": {"a": 7.323, "b": 12.678, "c": 8.025, "beta": 107.7}, "sites": [["Tl", "2a", 0, 0, 0], ["Tl", "4g", 0, 0.3317, 0], ["Y", "2d", 0, 0.5, 0.5], ["Np", "4h", 0, 0.1664, 0.5], ["Se", "4i", 0.2432, 0, 0.7101], ["Se", "8j", 0.2328, 0.3366, 0.7082]], "relaxed_in": "r²SCAN+rVV10", "starting_structure": "a calculated one from the Alexandria database"}, "values": {"magnetic_order": "ferromagnetic", "kind_of_order_is_decided_in_this_method": false, "net_moment_μB_per_formula_unit": 8.0, "magnetisation_T": 0.26, "site_moments_μB": {"Np": 3.71}, "with_spin_orbit": {"sizes_of_spin_moments_μB": {"Np": 3.56}, "net_spin_moment_μB_per_formula_unit": 7.75}, "without_it_on_the_same_k_points": {"sizes_of_spin_moments_μB": {"Np": 3.71}, "net_spin_moment_μB_per_formula_unit": 8.0}, "list_of_orders": [{"order": "spins opposed in 1/3 of the Np–Np pairs at 4.23 Å and all at 8.02 Å", "energy_meV_per_magnetic_atom": -1.9}, {"order": "spins opposed in 1/3 of the Np–Np pairs at 4.23 Å and none at 8.02 Å", "energy_meV_per_magnetic_atom": -1.7}, {"order": "parallel spins", "energy_meV_per_magnetic_atom": 0}, {"order": "spins opposed in none of the Np–Np pairs at 4.23 Å and all at 8.02 Å", "energy_meV_per_magnetic_atom": 0.1}, {"order": "spins opposed in all of the Np–Np pairs at 4.23 Å and none at 8.02 Å", "energy_meV_per_magnetic_atom": 4.6}]}, "ground_state": {"method": "r²SCAN+rVV10", "program": "dft", "energy_above_hull_meV_per_atom": 2}, "notes_on_the_results": {"notes": ["By their coarse meshes of k-points, the list's energies can be several meV off.", "The magnetic order is undecided, since the lowest states are too close to rank with confidence. One of them has opposed spins and no net moment, and the values are for another.", "This is the lowest state found from 12 collinear starts. The list's distances and energies, per Np, are from rougher runs with fewer k-points, on the structure relaxed from parallel spins. With the two compared states relaxed and with the full k-points, the best other state lies 0.1 meV per Np higher. The gap depends on the order: in r²SCAN+rVV10 and on the same k-points, another state, with opposed spins and no net moment, has a gap that is 0.39 eV wider. The list leaves out further states, from +2.0 up.", "A run with spin–orbit coupling can settle in several states, so it was started both afresh and from the saved density of a run without the coupling. The start from the density gives the values with the coupling, since it ended 12 meV per Np atom below the fresh start, which had a gap of 0.71 eV. These starts can't rule out a still lower state. Each run that read the density was on the DFT code, and its time includes a repeat of the run that saved it."]}}